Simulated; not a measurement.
{"formula": "La2Ni3Ge5", "space_group": "Ibam", "property": "relaxed structure and formation energy", "method": {"name": "r²SCAN", "program": "dft", "known_error": "On alloys and other crystals with few anions or none in our tests, it missed measured formation enthalpies by 0.05 eV per atom and volumes by 1.5% on average. Its competing phases and elements may have used any of our builds. Put on one zero, their energies agreed within 0.13 meV per atom in nine of ten, but about one magnetic run in fifty ended in another state."}, "notes": ["A learned potential took the relaxation's first steps, and DFT finished it. No distortion of lower symmetry was looked for, except any that an order of spins or orbitals brings, so the crystal may be unstable against one.", "The hull is built from a list of measured and predicted phases of these elements, in the same method. Most of those were relaxed by a learned potential and then loosely by DFT, which in a few left the potential's cell as it was.", "In our tests the cohesive energies of 22 transition metals missed by 0.4 eV per atom on average, and a compound carries its elements' errors in proportion.", "The states at the Fermi level are averaged over about 0.1 eV.", "A label such as Ni1 counts that element's sites, in the structure's order.", "The formation energy is relative to double hcp La, ferromagnetic fcc Ni and diamond Ge.", "Our list of phases has no other structure of this formula, so none was compared."], "values": {"formation_energy_eV_per_atom": -0.691, "energy_above_hull_meV_per_atom": 10, "cohesive_energy_eV_per_atom": 4.81, "band_gap_eV": 0.0, "states_at_fermi_level_per_eV_per_atom": 0.35, "unenhanced_sommerfeld_coefficient_mJ_per_K2_per_mol_of_atoms": 0.83, "density_g_per_cm3": 7.69, "volume_Å3_per_atom": 17.65, "magnetic_order": "none", "dimensions_of_bonding": 3, "is_polar": false, "nearest_neighbours_Å": {"Ni–Ge": 2.39, "La–Ge": 3.02}, "neighbours": {"La": "10 Ge at 3.02 to 3.29 Å and 7 Ni at 3.18 to 3.47 Å", "Ni1": "6 Ge (4 at 2.43 and 2 at 2.89 Å), 2 Ni at 3.01 Å and 4 La at 3.34 Å", "Ni2": "5 Ge (2 at 2.39, 1 at 2.40 and 2 at 2.44 Å) and 5 La at 3.18 to 3.47 Å", "Ge1": "4 Ni at 2.44 Å, 4 Ge (2 at 3.01 and 2 at 3.08 Å) and 4 La at 3.21 Å", "Ge2": "3 Ni (2 at 2.39 and 1 at 2.89 Å), 2 Ge at 2.65 Å and 4 La (2 at 3.19 and 2 at 3.24 Å) [3 more Ge at 3.01 to 3.08 Å]", "Ge3": "3 Ni (1 at 2.40 and 2 at 2.43 Å), 2 Ge at 2.65 Å and 4 La (1 at 3.02, 2 at 3.22 and 1 at 3.29 Å)"}, "lowest_mixture_of_other_formulas": [{"formula": "LaNiGe2", "space_group": "Cmcm", "share_of_atoms": 0.8, "formation_energy_eV_per_atom": -0.809, "structure_is_from": "the Materials Project"}, {"formula": "NiGe", "space_group": "Pnma", "share_of_atoms": 0.2, "formation_energy_eV_per_atom": -0.263, "structure_is_from": "the Materials Project"}], "energy_above_that_mixture_meV_per_atom": 10}, "structure": {"cell": {"a": 9.837, "b": 11.934, "c": 6.013}, "sites": [["La", "8j", 0.241, 0.3694, 0], ["Ni", "4a", 0, 0, 0.25], ["Ni", "8j", 0.1113, 0.6321, 0], ["Ge", "4b", 0.5, 0, 0.25], ["Ge", "8g", 0, 0.2419, 0.25], ["Ge", "8j", 0.1472, 0.105, 0]], "relaxed_in": "r²SCAN", "before_relaxation": {"source": "a calculated one from the Open Quantum Materials Database", "space_group": "Ibam", "cell": {"a": 9.902, "b": 12.005, "c": 6.043}, "sites": [["La", "8j", 0.24, 0.3687, 0], ["Ni", "4a", 0, 0, 0.25], ["Ni", "8j", 0.1115, 0.6328, 0], ["Ge", "4b", 0.5, 0, 0.25], ["Ge", "8g", 0, 0.2401, 0.25], ["Ge", "8j", 0.1492, 0.1039, 0]]}}, "notes_on_the_results": {"notes": ["The relaxed crystal is itself among the listed phases, one built by analogy with a form of Ce₂Ni₃Ge₅.", "No lower state came from starting with parallel or opposed spins."]}, "run_times": {"relaxation_and_ground_state": ["The learned potential PET-OMat, first guess at the structure, which DFT may not use (20 atoms): 8 s on 4 vCPUs (Intel Xeon).", "r²SCAN single point, 2 runs (20 atoms): 27 s (96 k-points, light settings) and 41 s (32 k-points, spin-polarised) on 4 vCPUs (Intel Xeon).", "r²SCAN single point, 10 runs: from 13 s (20 atoms, 144 k-points, light settings) to 1.7 min (40 atoms, 72 k-points, spin-polarised, light settings) on 16 vCPUs (Intel Xeon), summing to 5.7 min.", "r²SCAN relaxation (20 atoms, 144 k-points, 5 steps): 34 s on 16 vCPUs (Intel Xeon).", "r²SCAN single point with band energies (20 atoms, 144 k-points, bands at 122 k-points): 34 s on 16 vCPUs (AMD EPYC).", "Together these used 1.9 vCPU-hours."]}}